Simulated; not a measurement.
{"film": "Ru", "face": "Ru(0001)", "precursor": "Ru(EtCp)2", "co_reactants": ["N2H4"], "abbreviations": {"EtCpH": "1-ethylcyclopentadiene, C7H10", "EtCp": "ethylcyclopentadienyl, C7H9"}, "about": "A calculated cycle of thermal atomic layer deposition (ALD), in growth on one face of the film itself, so it says nothing of nucleation on another material. Its values are calculated, and use a measurement only where they say so. The precursor and the process may never have been tried, and volatility wasn't calculated. * marks an adsorbed species, (g) a gas and (s) a solid. Formulas show which atoms are joined, and no multiple bonds.", "caveat": "In rev-vdW-DF2's tests of this slab with Cl, CO and an adatom, a finer k-mesh than the energies' moved an energy of adsorption by up to 0.01 eV (0.5%), a wider cell (where the site was the same) by 0.01 eV (0.6%), and more held layers by 0.07 eV (3.3%), where the percentages are of those energies' mean size.", "series": ["Thermal ALD on Ru(0001) with N2H4, in which the metal's precursor changes", "Thermal ALD on Ru(0001) from Ru(EtCp)2, in which the co-reactant changes", "Thermal ALD from Ru(EtCp)2 and N2H4, in which the film or its face changes"], "conditions": "Ru(EtCp)2 at 10 Pa for 2 s, then N2H4 at 100 Pa for 10 s, each followed by 5 s in vacuum.", "method": {"slab": "The slab was cut from the crystal at rev-vdW-DF2's lattice (a = 2.711, c = 4.276 Å), and is 6.4 Å thick, with its lowest 50% of atoms held.", "dft": "Plane-wave PAW DFT in our DFT code. Each adsorbed fragment and each step was calculated alone on a slab about 11 to 14 Å wide. Learned potentials proposed poses and paths, and rev-vdW-DF2 gave the structures and the adsorbates' harmonic vibrations. r²SCAN+rVV10, optB88-vdW and RPBE are single points on those. optB88-vdW is close kin to rev-vdW-DF2, so their agreement shows little. RPBE has no dispersion, and can leave a molecule unbound on those structures, which acts as a false barrier to its landing, so its kinetics means little for bulky precursors.", "network": "The steps were listed by rule: the loss of each ligand, the scissions of small fragments, chosen transfers of H and of ligands, and the ways to volatile products. A step outside that list may be faster. A metal complex or silane that any of our cycles doses is taken only in the pose in which it lands, even where a step makes it on the face. Some have a form that is lower by 0.2 to about 2 eV, so such a step can be far too slow. A larger ligand breaks down only by the one or two routes that a rough search with the learned potential PET-MAD found easiest, and takes H in one order. That choice matters: for one Ru precursor, adding other cycles' carbon fragments cut the growth 7 to 600 times, and the precursor's own deposition thousands of times.", "rates": "Harmonic transition-state theory, on the adsorbates' own modes less a saddle's lowest, with those under 50 cm⁻¹ raised to that, and ideal gases with their full entropy. There's no tunnelling, and equivalent paths count once. Diffusion and a molecule's landing in its adsorbed state are assumed to have no barrier. An atom joins or leaves a solid, with no barrier, as a bare adatom. On a flat face a lone one usually lies well above the solid, so the last ligand may leave more easily at a real step or island. A metal atom can also do so with one of the face's O, as at a kink, and in a further run with one halogen. Either can give etching, which may or may not be real. Where DFT's layers of a compound film's own elements, or of Al or Zn, gather into islands, atoms also pass straight between those and the solids, which can speed etching as well as growth, though a step's values are a lone adatom's. Other atoms first have to leave theirs.", "simulation": "Our own mean-field rate equations, with 15 sites a nm² and nothing fitted to measurements, ran from the clean face for up to 100 cycles. Residues can go on building up for thousands, so even a growth that isn't marked as still changing may later fall, or stop. By-products never return, one with a metal, Si or B but no C or H leaves no faster than its vapour pressure in that functional allows (where it isn't also a reactant, and the calculated solids and 100 Pa of O2 can make it up; RPBE's is often many powers of ten above the others', and can give false etching), and the face keeps its structure. In a cycle, residues stay on top and block the face, and a solid that their chemical potentials favour is only noted. The precursor was also run by itself, on the steps that all its cycles on this face share, and once more with its metal's carbides, nitrides, oxides and phosphides free to grow and one atomic layer of the film within reach. Any carbon of its own can also become graphite, with no barrier, in a third such run, and in no other. In those three its own O, and its N except on a nitride, are crowded as its other fragments are. No other solid has a surface of its own, so the model can miss the growth of an oxide that ends a real window. The cycles ended sooner only where they repeated exactly, or were very slow to integrate. Any others are marked as still changing if their deposit varied by over 5% plus 0.005 atoms a nm² in the last 30, unless they swing. A swing's mean can depend on the time steps. Bare foreign adatoms that are under 1e-20 a site name no solid, unless the face also holds islands of them, or bare carbon chains.", "crowding": "A fragment's binding weakens as in DFT's layers of it, or of one with the same two or more atoms other than H, and steeply beyond the densest, which a small cell can make too sharp for a large ligand. Any other, and NH3, is raised by the layer's spreading pressure times its van der Waals footprint, and if it's volatile by at most its binding. Any attraction in DFT's layers is left out, unless single atoms gather into islands. A gas with a calculated vapour pressure counts as volatile above 1e-4 Pa, a sharp switch that can itself start or stop the growth. Only this cycle's own layers lend their curves, so another cycle on this face may crowd the same fragment differently. A molecule that may lie on top of the layer takes almost no room, so one that evaporates slowly can pile up past a layer. A metal complex's saddle is raised as its reactants are, and any other by the mean of its two sides. There are no hydrogen bonds between unlike species, so NH3 and H2O are hindered too much. In 5678 of our rev-vdW-DF2 calculations of a fragment or a saddle in a layer of another, made after this rule was chosen, the mean rise was 0.52 eV, and 0.80 eV by this rule, whose mean error was 0.50 eV (77% of the rises' mean size). 40% of those layers were of O, CO, Cl or F, and 75% on pure metals. A full layer can jam, since a step's products need their whole size in it, which can give a false lack of growth. Growth can be very sensitive to those sizes: making one residue 7% smaller cut one cycle's a hundredfold, and giving fragments that differ only in H their own sizes, in place of one, moved some onsets by over 200 K, in several functionals alike. The model also assumes that H crowds only H, that bare metal atoms crowd only each other, that a co-reactant's own O, N, halogen, Si, B, Al or Zn species crowd only each other (but for O beside a halide or oxide precursor), and that all the rest crowd each other. In DFT's layers those groups do crowd each other. The assumption stands in for a real layer's defects and for reactions on top of it, so the groups' amounts can add up to more than a real face holds. One further run has a single group. Where a layer was calculated in two cells, and its lone fragment binds more strongly in the wider one than in the narrower, that gain is left out, as is any smaller repulsion."}, "checks_against_measurements": ["This model missed our pass mark against published processes (70% of each outcome right, and temperatures within 50 K, better than guessing their median and 75% in order). So did an earlier version, whose cases guided its changes. It ran at its own doses, on flat faces, and is fitted to no case, but wasn't built blind to any. Growth counted, self-limited or not, at any temperature that the paper tried, unless one foreign solid stayed favoured. The figures are rev-vdW-DF2's. Its new cases are too few for a pass. Of 6 processes that grew the metal, it grew it in 3, but all of those are just old cases with one more dose. In 6 that grew an oxide or a nitride, it grew no metal, but nothing else either. For 7 precursors, its temperatures of decomposition were a mean 219 K from the published ones (42% of the absolute temperature; +162 K with its sign), or 120 K (23%; +40 K) if their carbon can become graphite, against 85 K for guessing their median. Many of the published ones are only upper bounds, and one is disputed. On the old cases, which are no test of the changes, it grew the metal in 19 of the 24 that did (RPBE in 4, and rev-vdW-DF2 in 2 if every adsorbate crowds every other), and wrongly in 3 of the 11 that didn't. It was off by 78 K (16%; +58 K) in 18 lowest reported temperatures of growth, against 47 K for guessing, and by 267 K (50%; +255 K) in 8 of decomposition, or 126 K (24%; +37 K) with graphite, against 86 K. Temperatures outside 50 to 650 °C count as those ends, and without graphite 9 of the 15 precursors didn't decompose below 650 °C. Most of the processes that grew the metal burn the ligands of Ru, Rh or Ir, and none confirms the model's growth from a chloride, or of a silicide or an aluminide.", "Against the tabulated enthalpies of 26 whole reactions of 12 precursors (halides, carbonyls and RuO₄), for each molecule of precursor, the mean absolute error was 1.57 eV (47% of the mean size) in rev-vdW-DF2, 1.59 (47%) in r²SCAN+rVV10, 1.94 (57%) in optB88-vdW and 1.76 (52%) in RPBE. Every one was too far uphill in every method, so the methods' spread doesn't show this error. VASP repeated three of them in all but RPBE, and was a further 0.05 to 0.36 eV uphill (2% to 13% of the error). In rev-vdW-DF2, 93 differences between them of over 0.3 eV (5.1 on average) were 15% off, and 95% had the right sign. So rev-vdW-DF2 missed our pass mark (0.5 eV and 15%). For 3 that burn two precursors' ligands, the mean absolute error was 5.53 eV (8.9% of the mean size) in rev-vdW-DF2, 4.46 (7.1%) in r²SCAN+rVV10, 5.67 (9.1%) in optB88-vdW and 4.88 (7.8%) in RPBE. So rev-vdW-DF2 missed our pass mark (the same).", "Against 15 barriers of small molecules on Ru, Rh, Ir and NiAl, derived from measurements (three are those of functionals that match molecular beams, one of them RPBE), the mean absolute error was 0.41 eV (46% of the mean size) in rev-vdW-DF2, 0.50 (55%) in r²SCAN+rVV10, 0.35 (39%) in optB88-vdW and 0.16 (18%) in RPBE. On average rev-vdW-DF2 put the 7 from the gas 0.56 eV (77%) too low, the 5 splittings on the surface 0.29 eV (31%) too low and the 3 recombinations 0.28 eV (22%) too high. In rev-vdW-DF2, 29 differences between them of over 0.2 eV (0.87 on average) were 58% off, and 86% had the right sign. So rev-vdW-DF2 missed our pass mark (0.2 eV and 25%, with differences under 50% off and 85% right in sign). RPBE met it. Trends between faces are barely tested. No measured case had a halogen, a precursor or a large ligand, or was on Mo or a silicide.", "Against 9 binding energies of H, O and small molecules on Ru, Rh and Ir, derived from measurements, the mean absolute error was 0.33 eV (29% of the mean size) in rev-vdW-DF2, 0.49 (43%) in r²SCAN+rVV10, 0.33 (29%) in optB88-vdW and 0.29 (25%) in RPBE. In rev-vdW-DF2, all of them were too strong. RPBE's error is mostly that of NH₃ and two alkanes, which it binds too weakly or not at all. In rev-vdW-DF2, 7 differences between them of over 0.2 eV (0.61 on average) were 25% off, and 100% had the right sign. So rev-vdW-DF2 missed our pass mark (0.2 eV and 25%, with differences under 50% off and 85% right in sign). Trends between faces are barely tested. No measured case had a halogen, a precursor or a large ligand, or was on Mo or a compound."], "this_network": {"fragments": 65, "steps": {"with a saddle": 86, "with an estimated top": 1}, "layers": 12}, "how_steps_are_given": "Each functional's list is the reaction energy and the barrier (electronic, in eV), and log10 of the rate constant per second at 200, 300 and 400 °C. All are for the bare face, and count from reactants that lie apart, so crowding changes them. A rate is the constant times each reactant's coverage, and a landing's is for one site at its dose's pressure. The bonds and the prefactor are rev-vdW-DF2's, and the prefactor goes with the electronic barrier at 300 °C. The lists of fastest steps rank only scissions, chosen transfers and desorption, and not additions or most other reverse steps, which may be faster.", "cycle": {"simulation": "rev-vdW-DF2's at 375 °C", "outcome": "self-limited growth", "its last cycle's balance for each Ru atom, to two figures, without traces but with side reactions, which an endless supply of gas can make huge": "Ru(EtCp)2(g) + 66 N2H4(g) → Ru(s) + 6 NHNH(g) + 14 HCN(g) + 130 H2(g) + 53 N2(g)", "route": "One closed route along that cycle's net flows, for one unit of Ru. Others run beside it, so its net reaction needn't be the balance.", "net": {"reaction": "Ru(EtCp)2(g) + 7 N2H4(g) → Ru(s) + 14 HCN(g) + 16 H2(g)", "electronic energy, and free energy at 200, 300 and 400 °C with each gas at 1 bar, in eV": {"rev-vdW-DF2": [17.55, -1.75, -4.85, -7.99], "r²SCAN+rVV10": [20.0, 0.7, -2.4, -5.54], "optB88-vdW": [16.06, -3.24, -6.34, -9.48], "RPBE": [14.73, -4.57, -7.67, -10.82]}, "agreement": "The functionals agree on the sign at 300 °C, where they differ by up to 5.27 eV, or 99% of its mean size.", "by_other_methods": {"about": "Enthalpy at 298 K, partly from measurement. The gases and the solid's free atoms are in each method, in Gaussians, with rev-vdW-DF2's vibrations. The atoms condense by their elements' measured enthalpies of sublimation (CRC Handbook, 2000), and a compound forms from its elements in rev-vdW-DF2. It has no spin–orbit coupling, whose lowering of a heavy atom would put deposition further downhill. No rate or simulation uses it. Against the tabulated enthalpies of 12 reductions of gaseous halides and oxides by H₂, the mean absolute error was 0.46 eV (20% of the mean size) in ωB97M-V, 0.55 (23%) in ωB97M(2) and 0.35 (15%) in CCSD(T). So ωB97M-V missed our pass mark (0.5 eV and 15%). On the 26 reactions by which the slabs' methods were checked, the mean absolute error was 0.72 eV (21% of the mean size) in ωB97M-V, 0.85 (25%) in ωB97M(2) and 0.32 (9.4%) in CCSD(T). On the 3 that burn ligands, the mean absolute error was 1.68 eV (2.7% of the mean size) in ωB97M-V, 1.68 (2.7%) in ωB97M(2) and 0.32 (2.1%) in CCSD(T) (on the 1 that gave a value). No scored case had Rh or Ir.", "enthalpy_at_25_°C_eV": {"CCSD(T)": 10.95, "ωB97M-V": 12.86, "ωB97M(2)": 12.14}}}, "doses": [{"dose": "Ru(EtCp)2", "sum": "Ru(EtCp)2(g) → Ru(s) + 2 CCHCHC* + 2 CCHC* + 6 H2(g)", "steps": [{"step": "Ru(EtCp)2(g) → Ru(EtCp)2*", "rev-vdW-DF2": [-1.45, 0.0, 3.7, 3.6, 3.6], "r²SCAN+rVV10": [-1.83, 0.0, 3.7, 3.6, 3.6], "optB88-vdW": [-1.45, 0.0, 3.7, 3.6, 3.6], "RPBE": [0.58, 0.58, -7.1, -5.9, -5.1]}, {"step": "Ru(EtCp)2* → Ru(cyclo[C(CHCH3)CHCHCHCH])(EtCp)* + H*", "rev-vdW-DF2": [-2.03, 0.39, 10.0, 10.5, 10.9], "r²SCAN+rVV10": [-2.22, 0.37, 10.3, 10.8, 11.1], "optB88-vdW": [-1.85, 0.52, 8.6, 9.4, 10.0], "RPBE": [-0.9, 0.7, 6.8, 7.9, 8.7], "bonds_at_the_saddle": "C–H 1.45 Å", "log10_prefactor": 14.0}, {"step": "Ru(cyclo[C(CHCH3)CHCHCHCH])(EtCp)* → Ru(EtCp)* + cyclo[C(CHCH3)CHCHCHCH]*", "rev-vdW-DF2": [-0.86, 0.1, 12.1, 12.3, 12.5], "r²SCAN+rVV10": [-0.89, 0.13, 11.8, 12.1, 12.3], "optB88-vdW": [-0.93, 0.07, 12.5, 12.7, 12.8], "RPBE": [-1.11, 0.18, 11.3, 11.6, 11.9], "bonds_at_the_saddle": "Ru–C 2.59 Å", "log10_prefactor": 13.2}, {"step": "Ru(EtCp)* → Ru(cyclo[C(CHCH3)CHCHCHCH])* + H*", "rev-vdW-DF2": [-0.16, 0.72, 6.3, 7.3, 8.1], "r²SCAN+rVV10": [-0.23, 0.71, 6.4, 7.4, 8.2], "optB88-vdW": [0.09, 0.83, 5.1, 6.3, 7.2], "RPBE": [0.87, 1.09, 2.3, 4.0, 5.3], "bonds_at_the_saddle": "C–H 1.62 Å", "log10_prefactor": 13.6}, {"step": "Ru(cyclo[C(CHCH3)CHCHCHCH])* → Ru* + cyclo[C(CHCH3)CHCHCHCH]*", "rev-vdW-DF2": [-0.47, 0.45, 7.8, 8.7, 9.4], "r²SCAN+rVV10": [-0.49, 0.44, 8.0, 8.9, 9.5], "optB88-vdW": [-0.51, 0.43, 8.1, 8.9, 9.6], "RPBE": [-0.56, 0.45, 7.9, 8.8, 9.4], "bonds_at_the_saddle": "Ru–C 2.54 Å", "log10_prefactor": 12.7}, {"step": "cyclo[C(CHCH3)CHCHCHCH]* → cyclo[C(CHCH2)CHCHCHCH]* + H*", "times": "2", "rev-vdW-DF2": [-0.41, 0.56, 8.0, 8.8, 9.4], "r²SCAN+rVV10": [-0.52, 0.54, 8.2, 9.0, 9.6], "optB88-vdW": [-0.26, 0.66, 6.9, 7.9, 8.7], "RPBE": [-0.18, 0.69, 6.5, 7.6, 8.4], "bonds_at_the_saddle": "C–H 1.38 Å", "log10_prefactor": 13.7}, {"step": "cyclo[C(CHCH2)CHCHCHCH]* → cyclo[C(CHCH)CHCHCHCH]* + H*", "times": "2", "rev-vdW-DF2": [-0.18, 0.42, 9.8, 10.3, 10.7], "r²SCAN+rVV10": [-0.22, 0.42, 9.8, 10.4, 10.8], "optB88-vdW": [-0.1, 0.49, 9.0, 9.7, 10.2], "RPBE": [-0.09, 0.5, 8.9, 9.6, 10.1], "bonds_at_the_saddle": "C–H 1.59 Å", "log10_prefactor": 14.0}, {"step": "cyclo[C(CHCH)CHCHCHCH]* → cyclo[C(CHC)CHCHCHCH]* + H*", "times": "2", "rev-vdW-DF2": [-0.24, 0.36, 10.5, 11.0, 11.4], "r²SCAN+rVV10": [-0.29, 0.35, 10.5, 11.0, 11.4], "optB88-vdW": [-0.18, 0.4, 10.0, 10.6, 11.0], "RPBE": [-0.21, 0.38, 10.2, 10.8, 11.2], "bonds_at_the_saddle": "C–H 1.61 Å", "log10_prefactor": 14.1}, {"step": "cyclo[C(CHC)CHCHCHCH]* → CHCHCHC(CH)CHC*", "times": "2", "rev-vdW-DF2": [0.29, 0.95, 3.1, 4.8, 6.0], "r²SCAN+rVV10": [0.22, 1.0, 2.5, 4.3, 5.5], "optB88-vdW": [0.44, 1.01, 2.5, 4.2, 5.5], "RPBE": [0.43, 1.0, 2.5, 4.3, 5.5], "bonds_at_the_saddle": "C–C 1.99 Å", "log10_prefactor": 13.1}, {"step": "CHCHCHC(CH)CHC* → CCHCHC(CH)CHC* + H*", "times": "2", "rev-vdW-DF2": [-0.34, 0.25, 11.5, 11.8, 12.1], "r²SCAN+rVV10": [-0.38, 0.25, 11.5, 11.8, 12.1], "optB88-vdW": [-0.31, 0.27, 11.2, 11.6, 11.9], "RPBE": [-0.33, 0.25, 11.4, 11.8, 12.0], "bonds_at_the_saddle": "C–H 1.60 Å", "log10_prefactor": 14.0}, {"step": "CCHCHC(CH)CHC* → CCHCHC(C)CHC* + H*", "times": "2", "rev-vdW-DF2": [-0.23, 0.34, 10.6, 11.2, 11.6], "r²SCAN+rVV10": [-0.27, 0.39, 10.1, 10.7, 11.2], "optB88-vdW": [-0.18, 0.29, 11.2, 11.6, 12.0], "RPBE": [-0.19, 0.18, 12.4, 12.6, 12.8], "bonds_at_the_saddle": "C–H 1.61 Å", "log10_prefactor": 14.2}, {"step": "CCHCHC(C)CHC* → CCHCHCCHC* + C*", "times": "2", "rev-vdW-DF2": [-0.17, 0.99, 3.0, 4.8, 6.1], "r²SCAN+rVV10": [-0.28, 1.05, 2.4, 4.3, 5.7], "optB88-vdW": [-0.17, 0.9, 4.0, 5.6, 6.8], "RPBE": [-0.19, 0.83, 4.7, 6.3, 7.3], "bonds_at_the_saddle": "C–C 2.16 Å", "log10_prefactor": 13.5}, {"step": "CCHCHCCHC* → CCHCHC* + CHC*", "times": "2", "rev-vdW-DF2": [-0.03, 1.11, 2.3, 4.3, 5.7], "r²SCAN+rVV10": [-0.11, 1.12, 2.2, 4.2, 5.6], "optB88-vdW": [0.01, 1.16, 1.7, 3.8, 5.3], "RPBE": [-0.05, 1.13, 2.1, 4.1, 5.6], "bonds_at_the_saddle": "C–C 1.89 Å", "log10_prefactor": 14.0}, {"step": "CHC* + C* → CCHC*", "times": "2", "rev-vdW-DF2": [0.33, 1.23, 0.0, 2.3, 3.9], "r²SCAN+rVV10": [0.47, 1.34, -1.1, 1.4, 3.1], "optB88-vdW": [0.3, 1.25, -0.1, 2.2, 3.8], "RPBE": [0.27, 1.23, 0.1, 2.3, 3.9], "bonds_at_the_saddle": "C–C 1.90 Å", "log10_prefactor": 13.1}, {"step": "2 H* → H2*, with no saddle by assumption", "times": "6", "note": "Many starts of H2* fell apart as they relaxed on the learned potential PET-MAD, so the simulation lets it split and rejoin with no saddle, beside any path that has one. DFT didn't test that.", "reaction_energy_eV": {"rev-vdW-DF2": 0.71, "r²SCAN+rVV10": 0.77, "optB88-vdW": 0.67, "RPBE": 0.66}}, {"step": "H2* → H2(g)", "times": "6", "rev-vdW-DF2": [0.52, 0.52, 9.1, 9.9, 10.5], "r²SCAN+rVV10": [0.69, 0.69, 7.3, 8.5, 9.3], "optB88-vdW": [0.44, 0.44, 9.9, 10.6, 11.1], "RPBE": [0.28, 0.28, 11.6, 12.0, 12.3], "log10_prefactor": 14.5}, {"step": "Ru* → Ru(s)", "reaction_energy_eV": {"rev-vdW-DF2": -1.34, "r²SCAN+rVV10": -1.37, "optB88-vdW": -1.26, "RPBE": -1.24}}]}, {"dose": "N2H4", "sum": "2 CCHCHC* + 7 N2H4(g) + 2 CCHC* → 14 HCN(g) + 10 H2(g)", "steps": [{"step": "CCHCHC* → CHCHC* + C*", "times": "2", "rev-vdW-DF2": [0.28, 1.3, -0.4, 1.9, 3.6], "r²SCAN+rVV10": [0.14, 1.3, -0.4, 2.0, 3.6], "optB88-vdW": [0.3, 1.33, -0.7, 1.7, 3.4], "RPBE": [0.34, 1.35, -1.0, 1.5, 3.2], "bonds_at_the_saddle": "C–C 2.00 Å", "log10_prefactor": 13.4}, {"step": "N2H4(g) → N2H4*", "times": "7", "rev-vdW-DF2": [-1.74, 0.0, 5.2, 5.1, 5.1], "r²SCAN+rVV10": [-1.91, 0.0, 5.2, 5.1, 5.1], "optB88-vdW": [-1.68, 0.0, 5.2, 5.1, 5.1], "RPBE": [-0.78, 0.0, 5.2, 5.1, 5.1]}, {"step": "CHCHC* → CCHC* + H*", "times": "2", "rev-vdW-DF2": [0.09, 0.65, 7.6, 8.6, 9.3], "r²SCAN+rVV10": [0.06, 0.66, 7.5, 8.5, 9.2], "optB88-vdW": [0.17, 0.73, 6.7, 7.9, 8.7], "RPBE": [0.14, 0.7, 7.0, 8.1, 8.9], "bonds_at_the_saddle": "C–H 1.67 Å", "log10_prefactor": 14.3}, {"step": "CCHC* → CHC* + C*", "times": "4", "rev-vdW-DF2": [-0.33, 0.91, 4.3, 5.9, 7.1], "r²SCAN+rVV10": [-0.47, 0.86, 4.7, 6.3, 7.4], "optB88-vdW": [-0.3, 0.95, 3.9, 5.6, 6.8], "RPBE": [-0.27, 0.96, 3.7, 5.5, 6.7], "bonds_at_the_saddle": "C–C 1.90 Å", "log10_prefactor": 13.9}, {"step": "N2H4* → 2 NH2*", "times": "7", "rev-vdW-DF2": [-1.65, 0.31, 10.5, 11.0, 11.3], "r²SCAN+rVV10": [-1.76, 0.4, 9.5, 10.2, 10.6], "optB88-vdW": [-1.67, 0.26, 11.0, 11.4, 11.7], "RPBE": [-1.59, 0.29, 10.7, 11.1, 11.4], "bonds_at_the_saddle": "N–N 1.89 Å", "log10_prefactor": 13.7}, {"step": "CHC* → CH* + C*", "times": "4", "rev-vdW-DF2": [-0.3, 1.04, 2.1, 3.9, 5.3], "r²SCAN+rVV10": [-0.41, 1.07, 1.8, 3.7, 5.1], "optB88-vdW": [-0.32, 1.03, 2.2, 4.0, 5.4], "RPBE": [-0.26, 1.05, 2.0, 3.9, 5.2], "bonds_at_the_saddle": "C–C 2.12 Å", "log10_prefactor": 13.1}, {"step": "NH2* → NH* + H*", "times": "14", "rev-vdW-DF2": [-0.68, 0.69, 7.2, 8.2, 9.0], "r²SCAN+rVV10": [-0.77, 0.69, 7.2, 8.2, 9.0], "optB88-vdW": [-0.62, 0.75, 6.6, 7.7, 8.5], "RPBE": [-0.55, 0.79, 6.1, 7.3, 8.2], "bonds_at_the_saddle": "N–H 1.36 Å", "log10_prefactor": 14.3}, {"step": "CH* → C* + H*", "times": "4", "rev-vdW-DF2": [0.05, 0.84, 5.2, 6.6, 7.6], "r²SCAN+rVV10": [-0.04, 0.82, 5.4, 6.8, 7.8], "optB88-vdW": [0.11, 0.9, 4.6, 6.1, 7.2], "RPBE": [0.12, 0.9, 4.7, 6.2, 7.2], "bonds_at_the_saddle": "C–H 1.62 Å", "log10_prefactor": 14.1}, {"step": "NH* → H* + N*", "times": "14", "rev-vdW-DF2": [-0.18, 1.07, 3.3, 5.1, 6.3], "r²SCAN+rVV10": [-0.25, 1.1, 3.0, 4.8, 6.1], "optB88-vdW": [-0.13, 1.12, 2.9, 4.7, 6.0], "RPBE": [-0.15, 1.09, 3.2, 5.0, 6.2], "bonds_at_the_saddle": "N–H 1.44 Å", "log10_prefactor": 14.5}, {"step": "C* + N* → CN*", "times": "14", "rev-vdW-DF2": [0.95, 2.32, -10.8, -6.6, -3.6], "r²SCAN+rVV10": [1.06, 2.52, -13.0, -8.4, -5.1], "optB88-vdW": [0.9, 2.32, -10.9, -6.6, -3.6], "RPBE": [0.79, 2.24, -10.0, -5.8, -2.9], "bonds_at_the_saddle": "C–N 1.90 Å", "log10_prefactor": 13.8}, {"step": "CN* + H* → HCN*", "times": "14", "rev-vdW-DF2": [0.1, 0.85, 4.3, 5.9, 7.0], "r²SCAN+rVV10": [0.2, 0.9, 3.7, 5.4, 6.6], "optB88-vdW": [0.11, 0.86, 4.2, 5.8, 6.9], "RPBE": [0.16, 0.84, 4.4, 6.0, 7.1], "bonds_at_the_saddle": "C–H 1.47 Å", "log10_prefactor": 13.4}, {"step": "HCN* → HCN(g)", "times": "14", "rev-vdW-DF2": [2.05, 2.05, -4.6, -0.9, 1.7], "r²SCAN+rVV10": [2.3, 2.3, -7.3, -3.1, -0.2], "optB88-vdW": [1.86, 1.86, -2.7, 0.7, 3.1], "RPBE": [1.21, 1.21, 4.3, 6.4, 8.0], "log10_prefactor": 17.1}, {"step": "2 H* → H2*, with no saddle by assumption", "times": "10", "values": "as above"}, {"step": "H2* → H2(g)", "times": "10", "values": "as above"}]}]}, "competing_reactions": {"fastest_steps_of_each_reactant_and_ligand": {"Ru(EtCp)2*": [{"step": "Ru(EtCp)2* → Ru(cyclo[C(CHCH3)CHCHCHCH])(EtCp)* + H*", "values": "as above"}, {"step": "Ru(EtCp)2* → Ru(EtCp)2(g)", "rev-vdW-DF2": [1.45, 1.45, 2.1, 4.8, 6.7], "r²SCAN+rVV10": [1.83, 1.83, -1.9, 1.5, 3.8], "optB88-vdW": [1.45, 1.45, 2.1, 4.8, 6.6], "RPBE": [-0.58, 0.0, 13.0, 13.1, 13.1], "log10_prefactor": 17.6}, {"step": "Ru(EtCp)2* → Ru(EtCp)* + (EtCp)*", "rev-vdW-DF2": [-2.26, 1.25, 0.6, 2.7, 4.2], "r²SCAN+rVV10": [-2.43, 1.25, 0.6, 2.8, 4.3], "optB88-vdW": [-2.22, 1.31, 0.0, 2.2, 3.8], "RPBE": [-1.53, 1.61, -3.2, -0.4, 1.6], "bonds_at_the_saddle": "Ru–C 2.23 Å", "log10_prefactor": 13.7}], "N2H4*": [{"step": "N2H4* → 2 NH2*", "values": "as above"}, {"step": "N2H4* → NH2NH* + H*", "rev-vdW-DF2": [-0.74, 0.86, 6.3, 7.6, 8.4], "r²SCAN+rVV10": [-0.81, 0.93, 5.6, 7.0, 7.9], "optB88-vdW": [-0.68, 0.9, 5.9, 7.2, 8.2], "RPBE": [-0.61, 0.92, 5.7, 7.1, 8.0], "bonds_at_the_saddle": "N–H 1.53 Å", "log10_prefactor": 15.1}, {"step": "N2H4* → N2H4(g)", "rev-vdW-DF2": [1.74, 1.74, -0.6, 2.4, 4.5], "r²SCAN+rVV10": [1.91, 1.91, -2.5, 0.9, 3.2], "optB88-vdW": [1.68, 1.68, 0.0, 2.9, 5.0], "RPBE": [0.78, 0.78, 9.5, 10.8, 11.7], "log10_prefactor": 17.7}], "(EtCp)*": [{"step": "(EtCp)* → cyclo[C(CHCH3)CHCHCHCH]* + H*", "rev-vdW-DF2": [-0.63, 0.17, 12.1, 12.3, 12.4], "r²SCAN+rVV10": [-0.68, 0.17, 12.1, 12.2, 12.4], "optB88-vdW": [-0.57, 0.24, 11.4, 11.7, 11.9], "RPBE": [-0.48, 0.24, 11.3, 11.6, 11.8], "bonds_at_the_saddle": "C–H 1.46 Å", "log10_prefactor": 13.7}]}, "the_precursor_alone": {"about": "One dose and purge of the precursor on the clean face at 400 °C, in rev-vdW-DF2's simulation.", "gases_given_off_less_taken_up_per_nm2": {"H2(g)": 7.3, "Ru(EtCp)2(g)": -1.3}, "left_on_each_nm2": {"CCHCHC*": 2.7, "CCHCHC(C)CHC*": 0.63, "CCHC*": 0.59, "CCHCHCCHC*": 0.1}, "one_of_its_routes": "Ru(EtCp)2(g) → Ru(s) + 2 CCHCHC(C)CHC* + 6 H2(g)", "steps": [{"step": "Ru(EtCp)2(g) → Ru(EtCp)2*", "values": "as above"}, {"step": "Ru(EtCp)2* → Ru(cyclo[C(CHCH3)CHCHCHCH])(EtCp)* + H*", "values": "as above"}, {"step": "Ru(cyclo[C(CHCH3)CHCHCHCH])(EtCp)* → Ru(EtCp)* + cyclo[C(CHCH3)CHCHCHCH]*", "values": "as above"}, {"step": "Ru(EtCp)* → Ru(cyclo[C(CHCH3)CHCHCHCH])* + H*", "values": "as above"}, {"step": "Ru(cyclo[C(CHCH3)CHCHCHCH])* → Ru* + cyclo[C(CHCH3)CHCHCHCH]*", "values": "as above"}, {"step": "cyclo[C(CHCH3)CHCHCHCH]* → cyclo[C(CHCH2)CHCHCHCH]* + H*", "times": "2", "values": "as above"}, {"step": "cyclo[C(CHCH2)CHCHCHCH]* → cyclo[C(CHCH)CHCHCHCH]* + H*", "times": "2", "values": "as above"}, {"step": "cyclo[C(CHCH)CHCHCHCH]* → cyclo[C(CHC)CHCHCHCH]* + H*", "times": "2", "values": "as above"}, {"step": "cyclo[C(CHC)CHCHCHCH]* → CHCHCHC(CH)CHC*", "times": "2", "values": "as above"}, {"step": "CHCHCHC(CH)CHC* → CCHCHC(CH)CHC* + H*", "times": "2", "values": "as above"}, {"step": "CCHCHC(CH)CHC* → CCHCHC(C)CHC* + H*", "times": "2", "values": "as above"}, {"step": "2 H* → H2*, with no saddle by assumption", "times": "6", "values": "as above"}, {"step": "H2* → H2(g)", "times": "6", "values": "as above"}, {"step": "Ru* → Ru(s)", "values": "as above"}]}, "by_thermodynamics": {"about": "Each reactant's most favourable overall reaction by itself or with the film, whatever its rate, among the calculated solids and this network's gases, by rev-vdW-DF2's free energy at 300 °C.", "Ru(EtCp)2": {"reaction": "Ru(EtCp)2(g) → Ru(s) + 19/2 C(s) + 9/2 CH4(g)", "electronic energy, and free energy at 200, 300 and 400 °C with each gas at 1 bar, in eV": {"rev-vdW-DF2": [-4.77, -7.06, -7.48, -7.89], "r²SCAN+rVV10": [-4.83, -7.13, -7.55, -7.95], "optB88-vdW": [-4.96, -7.26, -7.68, -8.08], "RPBE": [-3.83, -6.12, -6.54, -6.95]}, "agreement": "The functionals agree on the sign at 300 °C, where they differ by up to 1.14 eV, or 16% of its mean size."}, "N2H4": {"reaction": "N2H4(g) → 2 H2(g) + N2(g)", "electronic energy, and free energy at 200, 300 and 400 °C with each gas at 1 bar, in eV": {"rev-vdW-DF2": [-0.21, -1.88, -2.13, -2.38], "r²SCAN+rVV10": [-0.06, -1.73, -1.98, -2.23], "optB88-vdW": [-0.34, -2.0, -2.25, -2.51], "RPBE": [-0.4, -2.07, -2.32, -2.57]}, "agreement": "The functionals agree on the sign at 300 °C, where they differ by up to 0.34 eV, or 16% of its mean size."}}, "decomposition_in_the_gas": {"method": "Single points in Gaussian bases in our DFT code, on PBE0-D3(BJ) structures, for the single steps that a search with the learned potential OrbMol-v2 found likeliest. Saddles have transition-state theory's rates, and bonds that break without one a ceiling, from rejoining at every collision. The rates are for 10 Pa of the vapour in 100 Pa of N2, and are forward ones alone, so less is lost where the products rejoin. Surfaces, chains and routes of several steps aren't counted, and can be far faster. Against 5 measured rates of silanes' and aluminium alkyls' eliminations at high pressure, the rates were off by a mean factor of 18.1 in ωB97M-V, 19.8 in PBE0-D3(BJ) and 86.0 in r²SCAN-D4. As free-energy barriers, in ωB97M-V, 8 differences between them of over 0.2 eV (0.68 on average) were 29% off, and 100% had the right sign. So ωB97M-V missed our pass mark (tenfold, with differences under 50% off and 85% right in sign). No transition metal's rate was checked, nor the slowing at low pressure. These rates aren't in the simulation.", "Ru(EtCp)2": {"fastest_at_400_°C": "Ru(EtCp)2 → Ru(cyclo[C(CH2)CHCHCHCH])(EtCp) + CH3", "log10 of a ceiling on the calculated channels' forward rate per second at 200, 300 and 400 °C": {"ωB97M-V": [-18.3, -11.7, -7.0], "PBE0-D3(BJ)": [-16.8, -10.4, -5.9], "r²SCAN-D4": [-13.3, -7.5, -3.5], "ωB97M(2)": [-18.6, -11.9, -7.2], "CCSD(T)": [-17.8, -11.2, -6.6]}}, "N2H4": {"fastest_at_400_°C": "N2H4 → 2 NH2", "doubts": ["The total lacks N2H4 → NHNH + H2, which has no rate but may be faster."], "log10 of a ceiling on the calculated channels' forward rate per second at 200, 300 and 400 °C": {"ωB97M-V": [-16.7, -11.6, -8.0], "PBE0-D3(BJ)": [-16.1, -11.1, -7.6], "r²SCAN-D4": [-13.5, -9.0, -5.9], "ωB97M(2)": [-16.8, -11.7, -8.1], "CCSD(T)": [-15.6, -10.7, -7.3]}}}}, "simulated_growth": {"about": "Simulated every 25 °C. Growth is the metal's atoms a nm² in the last cycle, and counts from 0.15. It's unlimited, as in chemical vapour deposition, if it's over 30 or if a dose of the precursor by itself still deposits over a quarter as much after 200 to 1,900 s of it, on the shared steps, which lack any traps or routes that this cycle's add. That deposit may then still be changing, by tenfold or more. What one reactant deposits otherwise is named at about that share, and etching is a net loss of the metal. Such rates assume an endless supply of gas. Self-limited growth needn't be saturated, since the cycle may clear the residues that stop a reactant by itself. A window is where growth is self-limited, the metal's share of the deposit is within 9 at.% of the film's, the precursor doesn't go on depositing with its residues, and no foreign solid is named. One is named only if it's favoured at the end of every dose (in unlimited growth, of the precursor's), among the elements and the incomplete set of compounds, nearly all binary, that were calculated. The face also has to hold over one atom a nm² of each of its foreign elements, even if only in whole ligands, so a solid may be favoured within a window too. Of several, the one that gains most for each of its atoms is named, though another may be more stable. Wherever growth passed those tests as self-limited, up to five cycles were also run with the precursor's dose 100 times as long, and likewise with that of any co-reactant with Al or Zn. The precursor's part of a deposit is its metal, and that co-reactant's is all the rest. Unless that part was then under 4.5 atoms a nm², or under 7.5 times the usual growth, whole runs followed with the dose 10 and 100 times as long, and one that swings gives its mean. A rise from one length to the next is steep if each usual dose's length adds over 0.15 atoms a nm², and over a quarter of the usual growth. Growth doesn't count as self-limited where that part passes 45 atoms a nm² (80 for the precursor on a metal, with a co-reactant of Si or B, or with one of Al or Zn where the precursor alone deposits under 0.15) with or after a steep rise, even if it then levels off. Where the hundredfold dose gave under 45, but over 13.5 and over 22.5 times the usual growth, a dose 1,000 times as long was run too, which counts only if its own rise is steep. All those runs start from the clean face, which a longer dose can poison sooner, so a rise can be missed. The amounts are given up to 400 °C, and not for the further runs. All four functionals put every checked deposition from a halide, a carbonyl or RuO4 too far uphill, by about half of its enthalpy's mean size, so a lack of growth, or etching, may be false even where they agree.", "doubt": "The precursor's carbon has no sink in the model's main runs, so any that stays shuts the face, and limits the growth by assumption. A lack of deposition by the precursor alone, or a window's upper end, is therefore no sign that it's stable. In the other limit, if its carbon can also become graphite with no barrier, which may be too easy, the precursor alone first goes on depositing at 250 °C in rev-vdW-DF2. Only bare C atoms and chains become graphite, so any other fragments can jam the face, and delay that by over 100 K. Whether rev-vdW-DF2 has a window rests on which adsorbates are assumed to crowd each other.", "rev-vdW-DF2": {"outcomes": {"50 to 325 °C": "no growth of Ru, with solid C favoured", "350 to 650 °C": "self-limited growth"}, "°C": [100, 150, 200, 250, 300, 350, 400], "Ru in a cycle": [0, 0, 0, 0, 0, 1.2, 1.3], "Ru from the precursor alone, with no sink for its carbon": [0, 0, 0, 0, 0, 0, 0], "Ru from the precursor alone, if its residues can form solids, and its carbon graphite, with no barrier": [0, 0, 0, 1.8, 3.1, 43, 700], "C left in broken ligands by its first dose": [18, 18, 18, 18, 18, 18, 18], "at_325_°C_where_the_cycles_give_no_growth": {"left_on_each_nm2": {"N*": 7.8, "CCHCHC*": 3.3, "CCHCHC(C)CHC*": 0.49, "CCHCHCCHC*": 0.16}, "most_limiting_step": "C* + N* → CN*, in the dose and purge of N2H4. Its barrier on the bare face is 2.32 eV. Made ten times faster both ways, it raises the growth a few cycles later from 0.0021 to 0.96, the most of 30 tried that pile up no residue. Over the last 20 of 200 more cycles the mean growth is 0.96 with that haste, and 0.0021 without."}}, "r²SCAN+rVV10": {"outcomes": {"50 to 375 °C": "no growth of Ru, with solid C favoured", "400 to 650 °C": "self-limited growth"}, "°C": [100, 150, 200, 250, 300, 350, 400], "Ru in a cycle": [0, 0, 0, 0, 0, 0, 1.3], "Ru from the precursor alone, with no sink for its carbon": [0, 0, 0, 0, 0, 0, 0], "Ru from the precursor alone, if its residues can form solids, and its carbon graphite, with no barrier": [0, 0, 0, 1.6, 1.9, 4.8, 87], "C left in broken ligands by its first dose": [20, 19, 19, 19, 18, 18, 18], "at_375_°C_where_the_cycles_give_no_growth": {"left_on_each_nm2": {"N*": 7.7, "CCHCHC*": 3.5, "CCHCHC(C)CHC*": 0.31, "CCHC*": 0.28}, "most_limiting_step": "C* + N* → CN*, in the dose and purge of N2H4. Its barrier on the bare face is 2.52 eV. Made ten times faster both ways, it raises the growth a few cycles later from 0.0047 to 1.3, the most of 31 tried that pile up no residue. Over the last 20 of 200 more cycles the mean growth is 1.3 with that haste, and 0.0047 without."}}, "optB88-vdW": {"outcomes": {"50 to 275 °C": "no growth of Ru, with solid C favoured", "300 °C": "self-limited growth, with solid C favoured", "325 to 650 °C": "self-limited growth"}, "°C": [100, 150, 200, 250, 300, 350, 400], "Ru in a cycle": [0, 0, 0, 0, 0.57, 1.1, 1.1], "Ru from the precursor alone, with no sink for its carbon": [0, 0, 0, 0, 0, 0, 0], "Ru from the precursor alone, if its residues can form solids, and its carbon graphite, with no barrier": [0, 0, 0, 1.9, 3.5, 43, 640], "C left in broken ligands by its first dose": [18, 18, 18, 18, 17, 17, 15], "at_275_°C_where_the_cycles_give_no_growth": {"left_on_each_nm2": {"N*": 7.8, "CCHCHC*": 2.8, "CN*": 1.2, "C*": 0.17}, "most_limiting_step": "C* + N* → CN*, in the dose and purge of N2H4. Its barrier on the bare face is 2.32 eV. Made ten times faster both ways, it raises the growth a few cycles later from 0.13 to 0.27, the most of 26 tried that pile up no residue. Over the last 20 of 200 more cycles the mean growth is 0.28 with that haste, and 0.13 without."}}, "RPBE": {"outcomes": {"50 to 650 °C": "no growth of Ru"}, "°C": [100, 150, 200, 250, 300, 350, 400], "Ru in a cycle": [0, 0, 0, 0, 0, 0, 0], "Ru from the precursor alone, with no sink for its carbon": [0, 0, 0, 0, 0, 0, 0], "Ru from the precursor alone, if its residues can form solids, and its carbon graphite, with no barrier": [0, 0, 0, 0, 0, 0, 0], "C left in broken ligands by its first dose": [0, 0, 0, 0, 0, 0, 0], "at_400_°C_where_the_cycles_give_no_growth": {"left_on_each_nm2": {"N*": 6.0}}}, "rev-vdW-DF2, if every adsorbate crowds every other": {"50 to 375 °C": "no growth of Ru, with solid C favoured", "400 to 425 °C": "no growth of Ru", "450 to 475 °C": "no growth of Ru, with solid C favoured", "500 °C": "self-limited growth, with solid C favoured", "525 to 650 °C": "self-limited growth"}}, "one_simulated_cycle": {"about": "Cycle 4 of rev-vdW-DF2's simulation at 375 °C, on each nm². Only the largest amounts are given.", "doses": [{"dose": "Ru(EtCp)2", "gases_given_off_less_taken_up": {"HCN(g)": 5.3, "H2(g)": 5.2, "Ru(EtCp)2(g)": -1.3, "N2(g)": 0.012}, "left_after_its_purge": {"N*": 5.8, "CCHCHC*": 2.9, "CCHC*": 0.72, "CCHCHC(C)CHC*": 0.3, "C*": 0.21, "CCHCHCCHC*": 0.076}}, {"dose": "N2H4", "gases_given_off_less_taken_up": {"H2(g)": 160, "N2H4(g)": -86, "N2(g)": 69, "HCN(g)": 13, "NHNH(g)": 7.9}, "left_after_its_purge": {"N*": 7.3, "CN*": 3.8}}]}, "simulated_window_up_to_400_°C": {"rev-vdW-DF2": "350 to 400 °C", "r²SCAN+rVV10": "400 °C", "optB88-vdW": "325 to 400 °C", "RPBE": "none", "agreement": "The functionals disagree on whether there is one.", "rev-vdW-DF2, if every adsorbate crowds every other": "none", "what the precursor's own deposition leaves of each window if its carbon can also become graphite with no barrier": {"rev-vdW-DF2": "none", "r²SCAN+rVV10": "none", "optB88-vdW": "none"}, "caveat": "Within rev-vdW-DF2's window, a long dose of the precursor by itself favours solid C. It might go on decomposing on that solid, which the model can't show, so a real window may end far lower.", "solids_within_a_cycle": "At 375 °C rev-vdW-DF2 favours solid C after Ru(EtCp)2, by 0.56 eV an atom. The model keeps such atoms on top, for another dose to remove, so a real film may be less pure, or that solid.", "self-limited growth, without the window's other conditions": {"rev-vdW-DF2": "350 to 400 °C", "r²SCAN+rVV10": "400 °C", "optB88-vdW": "300 to 400 °C", "RPBE": "none"}}}